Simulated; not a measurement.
{"formula": "DyPaSe4", "space_group": "C2/m", "property": "relaxed structure and formation energy", "method": {"name": "r²SCAN+rVV10", "program": "Our DFT code, and our DFT code for spin–orbit coupling", "known_error": "On compounds of Pa to Cm in our tests, with or without rVV10, it missed over 50 measured formation enthalpies by 0.07 to 0.08 eV per atom and 147 volumes by 2.2% on average. Its competing phases and elements may have used any of our builds. Put on one zero, their energies agreed within 0.13 meV per atom in nine of ten, but about one magnetic run in fifty ended in another state."}, "notes": ["A learned potential took the relaxation's first steps, and DFT finished it. No distortion of lower symmetry was looked for, except any that an order of spins or orbitals brings, so the crystal may be unstable against one.", "The values with spin–orbit coupling rest on a further run, with no atom moved. All the others leave it out. With Pa to Cm we haven't tested the coupling's effect on the formation energy against measurement, and it can differ much between functionals and between programs.", "The hull is built from a list of measured and predicted phases of these elements, in the same method. Most of those were relaxed by a learned potential and then loosely by DFT, which in a few left the potential's cell as it was.", "A label such as Se1 counts that element's sites, in the structure's order.", "Our list of phases has no other structure of this formula, so none was compared.", "Few compounds of Pa have been made, so a missing competing phase is likelier than usual.", "Dy is calculated as trivalent, with its 4f electrons held in the core, so their moment and levels are left out. Its PAW file is pslibrary's, regenerated with an added f projector that was set by agreement with VASP.", "Protactinium has no stable isotope, so this crystal is radioactive.", "The gap in r²SCAN+rVV10 is typically 20 to 30% too narrow, by our tests.", "With spin–orbit coupling a gap in r²SCAN+rVV10 is usually too narrow, so it needn't be nearer the real one than the gap without."], "values": {"formation_energy_eV_per_atom": -1.762, "energy_above_hull_meV_per_atom": 24, "band_gap_eV": 1.16, "gap_is_direct": true, "least_direct_gap_eV": 1.16, "density_g_per_cm3": 6.54, "volume_Å3_per_atom": 30.01, "magnetic_order_without_4f_moments": "none", "formation_energy_with_spin_orbit_eV_per_atom": -1.775, "band_gap_with_spin_orbit_eV": 0.99, "least_direct_gap_with_spin_orbit_eV": 1.04, "dimensions_of_bonding": 2, "is_polar": false, "nearest_neighbours_Å": {"Pa–Se": 2.73, "Dy–Se": 2.85}, "neighbours": {"Dy": "6 Se (4 at 2.85 and 2 at 2.86 Å) [DySe₆ octahedron, angles 85 to 95°]", "Pa": "6 Se (2 at 2.73 and 4 at 2.80 Å) [PaSe₆ octahedron, angles 84 to 96°]", "Se1": "2 Pa at 2.80 Å and 1 Dy at 2.86 Å", "Se2": "1 Pa at 2.73 Å and 2 Dy at 2.85 Å"}, "lowest_mixture_of_other_formulas": [{"formula": "Pa2Se5", "space_group": "C2/c", "share_of_atoms": 0.583, "formation_energy_eV_per_atom": -1.496, "structure_is_from": "Alexandria"}, {"formula": "Dy2Se3", "space_group": "Pnma", "share_of_atoms": 0.417, "formation_energy_eV_per_atom": -2.193, "structure_is_from": "the Materials Project"}], "energy_above_that_mixture_meV_per_atom": 24}, "structure": {"cell": {"a": 14.233, "b": 4.152, "c": 7.051, "beta": 120.19}, "sites": [["Dy", "2a", 0, 0, 0], ["Pa", "2d", 0, 0.5, 0.5], ["Se", "4i", 0.1243, 0, 0.7826], ["Se", "4i", 0.378, 0, 0.6998]], "relaxed_in": "r²SCAN+rVV10", "before_relaxation": {"source": "a calculated one from the Alexandria database", "space_group": "C2/m", "cell": {"a": 15.38, "b": 4.192, "c": 7.117, "beta": 116.83}, "sites": [["Dy", "2a", 0, 0, 0], ["Pa", "2d", 0, 0.5, 0.5], ["Se", "4i", 0.1113, 0, 0.7638], ["Se", "4i", 0.3901, 0, 0.7157]]}}, "notes_on_the_results": {"notes": ["Through its 6 Se, Dy shares edges with 2 Dy and 4 Pa. Through its 6 Se, Pa shares edges with 4 Dy and 2 Pa.", "The strongest bonds, judged by their lengths, form layers, and the shortest contact between those is Se–Se at 3.90 Å.", "The formation energy is relative to hcp Dy (with weak ferromagnetic 5d moments in r²SCAN+rVV10; another order or stacking of that metal may lie slightly lower), tetragonal Pa and trigonal Se.", "Formation energies here have false steps from one lanthanide to the next. The energy above the hull mostly cancels these steps. These calculations overstate the lanthanides' contraction. In our r²SCAN tests against measured cells, insulators' volumes were typically 2% too large with Pr or Nd and 1 to 2% too small with Dy to Tm, against 0.5% too large with Y, La or Lu.", "No moments survive from a start with parallel spins.", "The band gap is direct, at the zone-boundary point k = (1, 0, −0.5). The conduction bands are as low at the zone-boundary point k = (0, 0, 0.5), to within 0.01 eV. Here k is in the reciprocal axes of the conventional cell.", "The earlier builds can't add it with PAW files that hold 4f electrons in the core. The two runs' gaps are 0.99 eV with the coupling and 1.16 eV without it, and the gap that is given adds that change to the ground state's own."]}, "run_times": {"relaxation_and_ground_state": ["The learned potential PET-OMat, first guess at the structure, which DFT may not use (6 atoms): 8 s on 4 vCPUs (Intel Xeon).", "Our DFT code, r²SCAN+rVV10 single point (6 atoms, 48 k-points, spin-polarised): 16 s on 4 vCPUs (Intel Xeon).", "Our DFT code, r²SCAN+rVV10 relaxation, 2 runs (6 atoms, 48 k-points): 12 s (2 steps) and 23 s (7 steps) on 4 vCPUs (Intel Xeon).", "Our DFT code, r²SCAN+rVV10 relaxation (6 atoms, 225 k-points, 5 steps): 21 s on 16 vCPUs (Intel Xeon).", "Our DFT code, r²SCAN+rVV10 single point with band energies, 3 runs (6 atoms, 48 k-points): from 12 s (bands at 32 k-points) to 19 s (bands at 106 k-points) on 4 vCPUs (Intel Xeon), summing to 44 s.", "Our DFT code, r²SCAN+rVV10 single point with band energies (6 atoms, 45 k-points, bands at 10 k-points): 22 s on 4 vCPUs (Intel Xeon).", "Our DFT code, r²SCAN+rVV10+SOC single point with band energies (6 atoms, 45 k-points, bands at 10 k-points, with a search for the band edges over many further k-points): 1.9 min on 4 vCPUs (Intel Xeon).", "Together these used 22 vCPU-minutes."]}}